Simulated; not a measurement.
{"formula": "EuAu2Al2", "space_group": "P4/nmm", "property": "magnetic ground state among collinear orders", "method": {"name": "r²SCAN", "program": "dft", "known_error": "On compounds whose moments are Eu's in our tests, it told rightly whether a magnet has a net moment or is an antiferromagnet in 40 of 65, gave a net moment to 25 of the 51 antiferromagnets, and gave moments to all 6 that have no magnetic order. Its competing phases and elements may have used one too. Put on one zero, their energies agreed within 0.13 meV per atom in nine of ten, but about one magnetic run in fifty ended in another state."}, "notes": ["The moments are spins alone, and a site's is that within a sphere whose radius is about 0.4 of its atom's shortest bond.", "The values with spin–orbit coupling rest on a further run, with no atom moved and the spins started along c. All the others leave it out.", "r²SCAN puts Eu's filled 4f levels too high, which narrows the gap of a compound of divalent Eu or closes it, and its volume can be 5% too small.", "r²SCAN can choose the wrong magnetic order in a metal."], "caution": "Some of these results are doubtful; see the notes after them.", "structure": {"origin_choice": 2, "cell": {"a": 4.432, "c": 10.466}, "sites": [["Eu", "2c", 0.25, 0.25, 0.2488], ["Au", "2a", 0.75, 0.25, 0], ["Au", "2c", 0.25, 0.25, 0.6304], ["Al", "2b", 0.75, 0.25, 0.5], ["Al", "2c", 0.25, 0.25, 0.8721]], "relaxed_in": "r²SCAN", "starting_structure": "a calculated one from the Materials Project"}, "values": {"magnetic_order": "antiferromagnetic", "kind_of_order_is_decided_in_this_method": true, "net_moment_μB_per_formula_unit": 0.0, "site_moments_μB": {"Eu": [6.82, -6.82]}, "with_spin_orbit": {"sizes_of_spin_moments_μB": {"Eu": 6.77}}, "without_it_on_the_same_k_points": {"sizes_of_spin_moments_μB": {"Eu": 6.83}}, "list_of_orders": [{"order": "the ground state's order (spins opposed in all of the Eu–Eu pairs at 4.43 Å, half at 6.08 Å and half at 6.12 Å)", "energy_meV_per_magnetic_atom": -14.0}, {"order": "spins opposed in half of the Eu–Eu pairs at 4.43 Å, half at 6.08 Å and half at 6.12 Å", "energy_meV_per_magnetic_atom": -7.9}, {"order": "parallel spins", "energy_meV_per_magnetic_atom": 0}, {"order": "spins opposed in none of the Eu–Eu pairs at 4.43 Å, none at 6.08 Å and all at 6.12 Å", "energy_meV_per_magnetic_atom": 0.2}]}, "ground_state": {"method": "r²SCAN", "program": "dft", "energy_above_hull_meV_per_atom": 0}, "notes_on_the_results": {"notes": ["By their coarse meshes of k-points, the list's energies can be several meV off.", "Spins are opposed in all of the Eu–Eu pairs at 4.43 Å and in half at 6.08 Å. The spins form alternating (110) layers, 3.1 Å apart.", "This is the lowest state found from six collinear starts. The list's distances and energies, per Eu, are from rougher runs with fewer k-points, on the structure relaxed from parallel spins. With the full k-points, and relaxed only where that promised a gain, this state lies 11.5 meV per Eu below parallel spins. Relaxing this order promised next to no gain, so its structure is the one to which the parallel start relaxed. The list leaves out further states, from +1.5 up.", "Spin–orbit coupling takes the ground state's density of states at the Fermi level from 0.64 to 0.86 per eV per atom. So large a change may come from a sharp peak, and is then unreliable."]}}